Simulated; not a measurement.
{"material": "TiSi₂ on GaP(110)", "family": "semiconductors under one contact", "design": {"semiconductor": "GaP", "face": "(110)", "contact": "TiSi2"}, "name": "TiSi₂ on GaP(110)", "semiconductor": "GaP", "semiconductor_face": "(110)", "contact": "TiSi2", "contact_structure": "C54", "contact_space_group": "Fddd", "spin": "none, so any magnetic order is left out", "terminating_element": null, "segregated_element": null, "method": "Periodic cells of alternating semiconductor and contact, each with two interfaces and its own orientation of the contact, which takes the strain. The learned potential PET-MAD chose each cell's endings and arrangement. Our DFT code then relaxed all but the semiconductor's middle in r²SCAN (PAW, 480 eV). A barrier joins r²SCAN's Fermi level to the bulk's HSE06 band edges through the electrostatic potential in that middle, with spin–orbit coupling in the valence edge. It and the interface energy are means of the cell's two interfaces. The interface energy is against the bulk semiconductor and the strained contact, whose strain energy is the learned potential's, at the chemical potentials given, which are in the middle of any range that is left free, and against the pure element for any added atoms. That with no reservoir has each cell at the potentials that favour it least, of those that the two crystals allow. A relaxation has settled once its forces are under 0.12 eV/Å and the next step promises under 0.03 eV, or once they are under 0.35 eV/Å and two steps have gained under 0.03 eV.", "check_against_measurements": {"summary": "The calculated electron barriers were compared with 84 published values, for cleanly laid metals and a few silicides on 16 semiconductors, and their difference between two semiconductors under one contact was 0.42 eV off (root mean square), or 0.38 eV without two partly finished cases. Diamond, SiC, GaN and ZnO were then set aside, as their barriers had been 0.6 to 1.2 eV off in separate checks of changing the contact, and on the other eleven it was 0.30 eV off, against 0.58 eV for predicting none, with barriers that were 0.16 eV too low on average, and nearly 0.4 eV on ZnS, ZnTe and CdTe. The difference between two contacts on one III–V crystal was worse than predicting none, and so was that between two nitrides or other such compounds on Si or Ge. On Ge, counting a later comparison, six of the seven contacts that were calculated under 0.35 eV measure 0.49 to 0.60. The ordered alloys, InAs, GaSb, AlSb, AlP, BP, BAs, BeTe, CdSe, the polar faces of CdS, compound contacts on any of these but Si and Ge, hole barriers, interface energies and the effect of changing the face are unchecked.", "properties": {"electron barrier": {"bar": "missed, with an error in a change of 0.42 eV, against a bar of 0.40 and 1.50 for predicting no change, once two partly finished cases are counted", "least_change_taken_as_resolved": "0.45 eV"}}, "failed": {"a barrier's change between two contacts on one III–V crystal": "an error in a change of 0.22 eV, against a bar of 0.40 and 0.17 for predicting no change", "a barrier's change between two nitrides or other such compounds on Si or Ge": "an error in a change of 0.36 eV, against a bar of 0.40 and 0.26 for predicting no change"}}, "notes": ["every interface is clean and at 0 K; the search lets the outer 3 to 4 Å of each crystal mix, which for a reactive metal can take up most or all of the contact, as that may be only 11 Å thick", "the search is short and can miss the lowest arrangement, and the barriers have no image lowering or band bending", "the k-mesh is shifted to leave out the zone's centre, so states at a band's very edge aren't sampled; a negative barrier means that the Fermi level lies in the band, and its size is rough", "VASP supplied the band edges' small steps from the k-mesh to the true extrema, and the spin–orbit shift"], "electron_barrier_eV": 1.03, "hole_barrier_eV": 1.2, "hse06_band_gap_eV": 2.23, "interface_energy_J_per_m2": 1.38, "interface_energy_with_no_reservoir_J_per_m2": 1.99, "values_are": "means over the cells", "cells_without_a_result": 0, "barrier_standard_error_eV": 0.1, "barrier_standard_error_is": "from the 0.14 eV by which such a contact's cells usually scatter", "chemical_potentials_against_the_elements_eV": {"Ga": -0.53, "P": -0.53, "Ti": -0.79, "Si": -0.4}, "cells": [{"contact_face": "(012)", "contact_strains_percent": [1.9, -7.0], "area_angstrom2": 84.0, "formula": "Ga51P52Si50Ti31", "electron_barrier_eV": 0.96, "hole_barrier_eV": 1.27, "interface_energy_J_per_m2": 1.49, "k_mesh": [4, 4, 1], "largest_force_eV_per_angstrom": 0.112, "relaxation_settled": true, "thickest_mixed_layer_angstrom": 1.5, "contact_atoms": 81, "contact_atoms_over_3.6_angstrom_from_the_semiconductors": 48, "structure_from_the_learned_potential": {"lattice_angstrom": [[7.707, 5.45, 0.0], [-7.707, 5.45, 0.0], [-1.188, 1.688, 37.821]], "species": ["Si", "Si", "Ti", "Ti", "Si", "Si", "Si", "Si", "Ti", "Ti", "Si", "Si", "Si", "Si", "Ti", "Ti", "Si", "Si", "Si", "Ti", "Ti", "Ga", "Ga", "Ga", "P", "P", "Ti", "P", "P", "P", "P", "P", "P", "Ga", "Ga", "Ga", "Ga", "Ga", "Ga", "Ga", "Ga", "P", "P", "P", "P", "Ga", "P", "Ga", "P", "Ga", "P", "Ga", "P", "Ga", "P", "Ga", "P", "Ga", "P", "Ga", "P", "Ga", "P", "Ga", "P", "Ga", "P", "Ga", "P", "Ga", "P", "Ga", "P", "Ga", "P", "Ga", "P", "Ga", "P", "Ga", "P", "Ga", "P", "Ga", "P", "Ga", "P", "Ga", "P", "Ga", "P", "Ga", "P", "Ga", "P", "Ga", "P", "Ga", "P", "Ga", "P", "P", "P", "P", "P", "Ga", "Ga", "Ga", "Ga", "Ga", "Ga", "Ga", "Ga", "P", "P", "P", "P", "P", "P", "P", "P", "Ga", "Ti", "Ga", "Ti", "Ga", "Ti", "Ti", "Ga", "Si", "Si", "Si", "Ti", "Ti", "Si", "Si", "Si", "Si", "Ti", "Ti", "Si", "Si", "Si", "Si", "Ti", "Ti", "Si", "Si", "Si", "Si", "Ti", "Ti", "Si", "Si", "Si", "Si", "Ti", "Ti", "Si", "Si", "Si", "Si", "Ti", "Ti", "Si", "Si", "Si", "Si", "Ti", "Ti", "Si", "Si", "Si", "Si", "Ti", "Ti", "Si", "Si", "Si", "Si", "Ti", "Ti", "Si", "Si"], "cartesian_positions_angstrom": [[0.313, 10.094, -15.723], [4.171, 7.37, -15.641], [0.759, 5.226, -15.399], [-3.133, 7.888, -15.375], [-4.638, 4.171, -14.984], [-0.846, 1.464, -14.976], [3.313, 4.63, -14.777], [-0.516, 7.447, -14.718], [-1.994, 3.67, -14.255], [-5.894, 6.393, -14.235], [-1.545, 9.677, -14.181], [2.314, 6.976, -14.106], [0.65, 3.25, -14.005], [-3.003, 6.038, -13.667], [1.006, 9.186, -13.464], [4.874, 6.352, -13.412], [-0.348, 5.61, -13.155], [3.455, 2.802, -13.097], [7.39, 5.864, -12.704], [2.236, 5.032, -12.499], [-1.684, 7.908, -12.334], [-4.634, 4.859, -12.251], [2.675, 7.828, -11.768], [1.402, 2.063, -11.75], [4.496, 4.406, -11.742], [-2.61, 2.634, -11.669], [-2.065, 5.043, -11.496], [0.236, 4.179, -11.388], [-0.027, 9.47, -11.329], [-1.892, 6.935, -9.86], [5.772, 6.906, -9.716], [2.07, 6.811, -9.697], [-5.811, 6.817, -9.562], [-3.925, 5.462, -9.683], [3.968, 5.372, -9.6], [-0.026, 10.916, -9.506], [0.076, 5.58, -9.493], [-1.928, 8.114, -7.739], [1.978, 8.201, -7.734], [-1.938, 2.762, -7.741], [1.906, 2.768, -7.676], [-3.845, 4.138, -7.725], [3.88, 4.042, -7.696], [-0.012, 9.486, -7.656], [-0.002, 4.131, -7.659], [-3.862, 5.456, -5.769], [1.947, 6.817, -5.807], [-0.013, -0.005, -5.76], [-1.927, 6.794, -5.79], [0.014, 5.469, -5.74], [-1.922, 1.38, -5.812], [3.876, 5.45, -5.778], [1.915, 1.361, -5.782], [-1.927, 8.175, -3.854], [-3.854, 4.088, -3.854], [1.927, 2.725, -3.854], [0.0, 9.538, -3.854], [1.927, 8.175, -3.854], [0.0, 4.088, -3.854], [-1.927, 2.725, -3.854], [3.854, 4.088, -3.854], [0.0, 0.0, -1.927], [-1.927, 6.812, -1.927], [3.854, 5.45, -1.927], [1.927, 1.362, -1.927], [-3.854, 5.45, -1.927], [1.927, 6.812, -1.927], [0.0, 5.45, -1.927], [-1.927, 1.362, -1.927], [1.927, 2.725, 0.0], [0.0, 9.538, 0.0], [-1.927, 2.725, 0.0], [3.854, 4.088, 0.0], [-1.927, 8.175, 0.0], [-3.854, 4.088, 0.0], [1.927, 8.175, 0.0], [0.0, 4.088, 0.0], [3.854, 5.45, 1.927], [1.927, 1.362, 1.927], [0.0, 5.45, 1.927], [-1.927, 1.362, 1.927], [0.0, 0.0, 1.927], [-1.927, 6.812, 1.927], [-3.854, 5.45, 1.927], [1.927, 6.812, 1.927], [-1.927, 2.725, 3.854], [3.854, 4.088, 3.854], [1.927, 8.175, 3.854], [0.0, 4.088, 3.854], [1.927, 2.725, 3.854], [0.0, 9.538, 3.854], [-1.927, 8.175, 3.854], [-3.854, 4.088, 3.854], [-0.015, 5.456, 5.765], [-1.934, 1.356, 5.806], [-3.838, 5.458, 5.75], [1.928, 6.797, 5.775], [3.851, 5.434, 5.776], [1.922, 1.36, 5.793], [-0.012, 0.007, 5.746], [-1.932, 6.824, 5.827], [-0.034, 9.487, 7.613], [-3.851, 4.069, 7.655], [3.87, 4.066, 7.715], [-0.02, 4.132, 7.728], [1.901, 2.773, 7.682], [-1.902, 2.752, 7.709], [1.915, 8.177, 7.686], [-1.946, 8.11, 7.838], [-0.01, 10.814, 9.476], [-3.716, 5.512, 9.482], [3.848, 5.547, 9.523], [-0.126, 5.532, 9.648], [-5.766, 6.756, 9.607], [1.887, 6.794, 9.593], [5.833, 6.853, 9.724], [-1.975, 6.976, 9.932], [-3.855, 3.922, 11.258], [-0.049, 9.135, 11.317], [-0.023, 4.106, 11.5], [3.731, 4.344, 11.56], [1.88, 2.642, 11.657], [-5.91, 5.29, 11.716], [2.028, 7.847, 11.732], [6.194, 5.454, 11.89], [-1.922, 2.631, 11.994], [-2.212, 8.353, 12.579], [1.691, 5.306, 12.871], [-0.079, 7.172, 13.226], [-3.732, 4.958, 13.267], [0.32, 1.06, 13.3], [4.29, 5.198, 13.597], [-1.054, 4.398, 13.865], [-4.96, 7.042, 13.932], [-0.77, 10.003, 14.145], [3.114, 7.423, 14.181], [-2.384, 6.541, 14.433], [1.417, 3.652, 14.612], [5.818, 7.029, 14.593], [1.925, 9.755, 14.739], [-3.325, 8.742, 15.088], [0.567, 5.985, 15.224], [-3.125, 3.733, 15.302], [0.853, 1.085, 15.589], [3.069, 5.461, 15.778], [-0.756, 8.204, 15.781], [-0.436, 3.326, 16.092], [-4.189, 6.063, 16.113], [5.756, 5.073, 16.282], [1.889, 7.766, 16.317], [2.368, 2.86, 16.748], [-1.544, 5.595, 16.686], [0.795, 10.039, 17.007], [4.666, 7.333, 16.95], [-2.737, 7.807, 17.379], [1.124, 5.054, 17.414], [-4.266, 4.102, 17.646], [-0.425, 1.398, 17.687], [0.037, 7.388, 18.039], [3.908, 4.668, 18.038], [-5.469, 6.352, 18.292], [-1.649, 3.645, 18.274], [-1.17, 9.665, 18.585], [2.7, 6.941, 18.594], [-2.699, 5.942, 18.963], [1.159, 3.2, 18.982], [1.474, 9.168, 19.263], [5.312, 6.436, 19.256], [-0.074, 5.438, 19.612], [-3.923, 8.157, 19.642], [-3.473, 3.307, 19.935], [-7.313, 6.023, 19.944], [-1.268, 7.712, 20.172], [2.604, 4.984, 20.166], [-4.674, 5.538, 20.566], [-0.836, 2.82, 20.54], [1.529, 7.307, 20.838], [5.364, 4.572, 20.85], [-2.043, 5.035, 21.256], [1.803, 2.282, 21.28], [4.134, 6.803, 21.486], [0.29, 9.516, 21.503], [0.764, 4.571, 21.837], [-3.092, 7.302, 21.912]]}, "structure_relaxed_in_r2scan": {"lattice_angstrom": [[7.707, 5.45, 0.0], [-7.707, 5.45, 0.0], [-1.178, 1.719, 37.868]], "species": ["Si", "Si", "Ti", "Ti", "Si", "Si", "Si", "Si", "Ti", "Ti", "Si", "Si", "Si", "Si", "Ti", "Ti", "Si", "Si", "Si", "Ti", "Ti", "Ga", "Ga", "Ga", "P", "P", "Ti", "P", "P", "P", "P", "P", "P", "Ga", "Ga", "Ga", "Ga", "Ga", "Ga", "Ga", "Ga", "P", "P", "P", "P", "Ga", "P", "Ga", "P", "Ga", "P", "Ga", "P", "Ga", "P", "Ga", "P", "Ga", "P", "Ga", "P", "Ga", "P", "Ga", "P", "Ga", "P", "Ga", "P", "Ga", "P", "Ga", "P", "Ga", "P", "Ga", "P", "Ga", "P", "Ga", "P", "Ga", "P", "Ga", "P", "Ga", "P", "Ga", "P", "Ga", "P", "Ga", "P", "Ga", "P", "Ga", "P", "Ga", "P", "Ga", "P", "P", "P", "P", "P", "Ga", "Ga", "Ga", "Ga", "Ga", "Ga", "Ga", "Ga", "P", "P", "P", "P", "P", "P", "P", "P", "Ga", "Ti", "Ga", "Ti", "Ga", "Ti", "Ti", "Ga", "Si", "Si", "Si", "Ti", "Ti", "Si", "Si", "Si", "Si", "Ti", "Ti", "Si", "Si", "Si", "Si", "Ti", "Ti", "Si", "Si", "Si", "Si", "Ti", "Ti", "Si", "Si", "Si", "Si", "Ti", "Ti", "Si", "Si", "Si", "Si", "Ti", "Ti", "Si", "Si", "Si", "Si", "Ti", "Ti", "Si", "Si", "Si", "Si", "Ti", "Ti", "Si", "Si", "Si", "Si", "Ti", "Ti", "Si", "Si"], "cartesian_positions_angstrom": [[0.3, 10.065, -15.739], [4.156, 7.371, -15.631], [0.763, 5.218, -15.432], [-3.127, 7.872, -15.374], [-4.622, 4.164, -14.982], [-0.827, 1.46, -14.985], [3.307, 4.614, -14.809], [-0.492, 7.43, -14.715], [-2.009, 3.65, -14.243], [-5.894, 6.384, -14.246], [-1.555, 9.668, -14.206], [2.303, 6.977, -14.121], [0.662, 3.249, -14.037], [-3.031, 6.02, -13.668], [1.004, 9.193, -13.464], [4.902, 6.346, -13.428], [-0.365, 5.562, -13.212], [3.442, 2.82, -13.102], [7.392, 5.853, -12.695], [2.223, 5.03, -12.534], [-1.651, 7.899, -12.369], [-4.654, 4.835, -12.18], [2.677, 7.79, -11.782], [1.394, 2.054, -11.747], [4.5, 4.411, -11.754], [-2.622, 2.654, -11.716], [-2.033, 5.062, -11.509], [0.254, 4.152, -11.371], [-0.014, 9.443, -11.304], [-1.874, 6.928, -9.855], [5.772, 6.92, -9.71], [2.061, 6.827, -9.678], [-5.812, 6.827, -9.547], [-3.924, 5.488, -9.672], [3.953, 5.392, -9.61], [-0.033, 10.923, -9.506], [0.088, 5.572, -9.491], [-1.926, 8.118, -7.752], [1.978, 8.212, -7.735], [-1.938, 2.759, -7.744], [1.907, 2.777, -7.674], [-3.838, 4.141, -7.726], [3.883, 4.052, -7.699], [-0.015, 9.496, -7.652], [-0.004, 4.133, -7.652], [-3.86, 5.458, -5.778], [1.949, 6.823, -5.802], [-0.01, -0.0, -5.766], [-1.929, 6.805, -5.788], [0.01, 5.476, -5.746], [-1.92, 1.384, -5.802], [3.876, 5.452, -5.786], [1.919, 1.367, -5.777], [-1.927, 8.175, -3.854], [-3.854, 4.088, -3.854], [1.927, 2.725, -3.854], [0.0, 9.538, -3.854], [1.927, 8.175, -3.854], [0.0, 4.088, -3.854], [-1.927, 2.725, -3.854], [3.854, 4.088, -3.854], [0.0, 0.0, -1.927], [-1.927, 6.812, -1.927], [3.854, 5.45, -1.927], [1.927, 1.362, -1.927], [-3.854, 5.45, -1.927], [1.927, 6.812, -1.927], [0.0, 5.45, -1.927], [-1.927, 1.362, -1.927], [1.927, 2.725, 0.0], [0.0, 9.538, 0.0], [-1.927, 2.725, 0.0], [3.854, 4.088, 0.0], [-1.927, 8.175, 0.0], [-3.854, 4.088, 0.0], [1.927, 8.175, 0.0], [0.0, 4.088, 0.0], [3.854, 5.45, 1.927], [1.927, 1.362, 1.927], [0.0, 5.45, 1.927], [-1.927, 1.362, 1.927], [0.0, 0.0, 1.927], [-1.927, 6.812, 1.927], [-3.854, 5.45, 1.927], [1.927, 6.812, 1.927], [-1.927, 2.725, 3.854], [3.854, 4.088, 3.854], [1.927, 8.175, 3.854], [0.0, 4.088, 3.854], [1.927, 2.725, 3.854], [0.0, 9.538, 3.854], [-1.927, 8.175, 3.854], [-3.854, 4.088, 3.854], [-0.01, 5.459, 5.77], [-1.933, 1.362, 5.8], [-3.842, 5.461, 5.758], [1.93, 6.807, 5.774], [3.852, 5.438, 5.784], [1.923, 1.368, 5.794], [-0.011, 0.009, 5.756], [-1.929, 6.826, 5.814], [-0.029, 9.489, 7.616], [-3.853, 4.077, 7.654], [3.875, 4.069, 7.713], [-0.022, 4.134, 7.72], [1.902, 2.783, 7.695], [-1.904, 2.752, 7.716], [1.919, 8.179, 7.698], [-1.941, 8.102, 7.836], [-0.002, 10.823, 9.488], [-3.742, 5.52, 9.488], [3.857, 5.558, 9.524], [-0.108, 5.522, 9.648], [-5.772, 6.788, 9.614], [1.893, 6.805, 9.588], [5.835, 6.851, 9.72], [-1.97, 6.959, 9.919], [-3.887, 3.902, 11.228], [-0.057, 9.137, 11.306], [-0.028, 4.096, 11.507], [3.745, 4.342, 11.54], [1.892, 2.675, 11.716], [-5.865, 5.313, 11.688], [1.99, 7.828, 11.771], [6.202, 5.477, 11.893], [-1.937, 2.655, 12.022], [-2.224, 8.346, 12.561], [1.691, 5.309, 12.902], [-0.119, 7.124, 13.178], [-3.699, 4.97, 13.239], [0.322, 1.044, 13.292], [4.299, 5.172, 13.579], [-1.06, 4.353, 13.885], [-4.983, 6.976, 13.967], [-0.787, 10.004, 14.14], [3.155, 7.449, 14.153], [-2.35, 6.548, 14.424], [1.446, 3.631, 14.608], [5.804, 7.024, 14.597], [1.932, 9.785, 14.74], [-3.346, 8.725, 15.065], [0.549, 5.996, 15.203], [-3.142, 3.738, 15.298], [0.816, 1.098, 15.597], [3.051, 5.464, 15.755], [-0.759, 8.214, 15.791], [-0.418, 3.313, 16.096], [-4.166, 6.054, 16.129], [5.762, 5.077, 16.308], [1.903, 7.773, 16.293], [2.372, 2.857, 16.76], [-1.523, 5.589, 16.682], [0.787, 10.041, 17.003], [4.658, 7.341, 16.959], [-2.737, 7.818, 17.368], [1.115, 5.068, 17.407], [-4.269, 4.107, 17.654], [-0.43, 1.405, 17.724], [0.059, 7.393, 18.033], [3.918, 4.682, 18.026], [-5.464, 6.356, 18.322], [-1.645, 3.652, 18.291], [-1.167, 9.665, 18.596], [2.705, 6.947, 18.6], [-2.7, 5.953, 18.964], [1.172, 3.212, 19.002], [1.476, 9.172, 19.268], [5.305, 6.443, 19.267], [-0.08, 5.444, 19.624], [-3.927, 8.169, 19.653], [-3.478, 3.317, 19.937], [-7.309, 6.028, 19.96], [-1.281, 7.711, 20.194], [2.612, 4.993, 20.199], [-4.673, 5.536, 20.585], [-0.826, 2.832, 20.569], [1.528, 7.304, 20.841], [5.361, 4.564, 20.879], [-2.031, 5.05, 21.275], [1.809, 2.29, 21.292], [4.144, 6.83, 21.511], [0.295, 9.531, 21.523], [0.771, 4.594, 21.847], [-3.101, 7.317, 21.926]]}}, {"contact_face": "(011)", "contact_strains_percent": [6.2, -6.9], "area_angstrom2": 84.0, "formula": "Ga54P57Si49Ti32", "electron_barrier_eV": 1.1, "hole_barrier_eV": 1.13, "interface_energy_J_per_m2": 1.26, "k_mesh": [4, 4, 1], "largest_force_eV_per_angstrom": 0.065, "relaxation_settled": true, "thickest_mixed_layer_angstrom": 1.2, "contact_atoms": 81, "contact_atoms_over_3.6_angstrom_from_the_semiconductors": 48, "structure_from_the_learned_potential": {"lattice_angstrom": [[7.707, 0.0, 0.0], [0.0, 10.9, 0.0], [0.071, 1.408, 40.263]], "species": ["Ti", "Ti", "Ti", "Ti", "Ti", "Ti", "Si", "Si", "Si", "Si", "Si", "Si", "Si", "Si", "Si", "Si", "Si", "Si", "Ti", "Ti", "Ti", "Ti", "Ti", "Ti", "P", "P", "Ga", "Ga", "Ti", "Ga", "Ti", "P", "P", "Ga", "Ga", "P", "P", "P", "Ga", "Ga", "Ga", "P", "P", "P", "Ga", "Ga", "P", "Ga", "P", "Ga", "Ga", "Ga", "Ga", "Ga", "P", "P", "P", "P", "Ga", "P", "Ga", "P", "Ga", "P", "Ga", "P", "Ga", "P", "Ga", "P", "Ga", "P", "Ga", "P", "Ga", "P", "Ga", "P", "Ga", "P", "Ga", "P", "Ga", "P", "Ga", "P", "Ga", "P", "Ga", "P", "Ga", "P", "Ga", "P", "Ga", "P", "Ga", "P", "Ga", "P", "Ga", "P", "Ga", "P", "Ga", "P", "Ga", "P", "Ga", "P", "Ga", "P", "Ga", "P", "P", "P", "P", "Ga", "P", "Ga", "Ga", "Ga", "Ga", "Ga", "P", "P", "Ga", "Ga", "P", "P", "P", "P", "Ga", "Ga", "Si", "P", "P", "P", "Ti", "Ti", "Ti", "Ti", "Ti", "Ti", "Si", "Si", "Si", "Si", "Si", "Si", "Si", "Si", "Si", "Si", "Si", "Si", "Ti", "Ti", "Ti", "Ti", "Ti", "Ti", "Si", "Si", "Si", "Si", "Si", "Si", "Si", "Si", "Si", "Si", "Si", "Si", "Ti", "Ti", "Ti", "Ti", "Ti", "Ti", "Si", "Si", "Si", "Si", "Si", "Si", "Si", "Si", "Si", "Si", "Si", "Si"], "cartesian_positions_angstrom": [[2.506, 3.246, -18.444], [5.788, 4.123, -18.405], [7.694, 6.894, -18.395], [5.115, 10.5, -18.37], [3.226, 7.762, -18.35], [0.641, 0.506, -18.334], [3.041, 0.857, -17.484], [3.721, 5.358, -17.464], [0.485, 4.509, -17.438], [6.224, 1.707, -17.431], [1.187, 9.056, -17.409], [5.672, 8.151, -17.378], [4.069, 2.931, -16.557], [6.123, 5.793, -16.504], [1.565, 6.627, -16.458], [3.594, 9.348, -16.365], [6.721, 10.217, -16.369], [0.759, 2.142, -16.339], [6.34, 3.357, -15.504], [3.924, 6.929, -15.47], [2.134, 4.339, -15.436], [1.547, 10.648, -15.383], [4.53, 0.655, -15.396], [7.236, 7.862, -15.262], [2.619, 2.042, -14.812], [1.817, 8.17, -14.299], [7.37, 5.233, -13.999], [4.534, 4.831, -13.872], [3.909, 9.208, -13.807], [7.179, 10.642, -13.761], [0.522, 2.424, -13.658], [5.863, 1.727, -13.63], [5.53, 7.149, -13.549], [2.314, 0.451, -12.948], [1.784, 8.326, -11.742], [0.14, 4.037, -11.667], [3.971, 4.072, -11.62], [7.518, 9.61, -11.573], [5.85, 2.706, -11.471], [2.142, 2.598, -11.451], [5.647, 8.21, -11.441], [3.716, 9.714, -11.43], [1.937, 6.841, -9.832], [5.793, 6.752, -9.631], [3.851, 5.44, -9.71], [0.065, 5.425, -9.704], [5.806, 1.366, -9.57], [7.704, 10.895, -9.598], [1.921, 1.375, -9.483], [3.858, 10.973, -9.462], [1.936, 8.14, -7.789], [5.81, 8.135, -7.698], [5.776, 2.771, -7.687], [1.917, 2.76, -7.617], [3.834, 4.119, -7.73], [7.71, 4.121, -7.721], [0.018, 9.504, -7.708], [3.875, 9.485, -7.672], [0.002, -0.008, -5.779], [5.784, 6.803, -5.769], [0.008, 5.464, -5.773], [5.784, 1.368, -5.789], [3.862, -0.006, -5.766], [1.931, 6.82, -5.815], [3.852, 5.456, -5.779], [1.929, 1.349, -5.753], [1.927, 2.725, -3.854], [0.0, 9.538, -3.854], [1.927, 8.175, -3.854], [0.0, 4.088, -3.854], [5.781, 2.725, -3.854], [3.854, 9.538, -3.854], [5.781, 8.175, -3.854], [3.854, 4.088, -3.854], [3.854, 5.45, -1.927], [1.927, 1.362, -1.927], [3.854, 0.0, -1.927], [1.927, 6.812, -1.927], [0.0, 5.45, -1.927], [5.781, 1.362, -1.927], [0.0, 0.0, -1.927], [5.781, 6.812, -1.927], [5.781, 8.175, 0.0], [3.854, 4.088, 0.0], [5.781, 2.725, 0.0], [3.854, 9.538, 0.0], [1.927, 8.175, 0.0], [0.0, 4.088, 0.0], [1.927, 2.725, 0.0], [0.0, 9.538, 0.0], [0.0, 0.0, 1.927], [5.781, 6.812, 1.927], [0.0, 5.45, 1.927], [5.781, 1.362, 1.927], [3.854, 0.0, 1.927], [1.927, 6.812, 1.927], [3.854, 5.45, 1.927], [1.927, 1.362, 1.927], [1.927, 2.725, 3.854], [0.0, 9.538, 3.854], [1.927, 8.175, 3.854], [0.0, 4.088, 3.854], [5.781, 2.725, 3.854], [3.854, 9.538, 3.854], [5.781, 8.175, 3.854], [3.854, 4.088, 3.854], [3.875, 5.454, 5.784], [1.926, 1.327, 5.739], [3.852, -0.039, 5.822], [1.949, 6.808, 5.794], [-0.014, 5.495, 5.731], [5.754, 1.357, 5.807], [-0.026, 0.0, 5.745], [5.766, 6.844, 5.828], [-0.006, 9.442, 7.586], [7.694, 4.072, 7.575], [3.859, 4.122, 7.742], [1.956, 2.785, 7.563], [3.841, 9.55, 7.842], [5.771, 2.738, 7.734], [1.944, 8.148, 7.748], [5.731, 8.168, 7.832], [0.115, 10.909, 9.335], [7.638, 5.451, 9.425], [1.982, 1.452, 9.44], [5.881, 1.317, 9.654], [3.868, 10.975, 9.767], [3.766, 5.379, 9.758], [1.82, 6.808, 9.721], [5.703, 6.732, 9.809], [0.294, 9.78, 11.33], [0.049, 4.176, 11.343], [1.817, 2.579, 11.522], [6.898, 1.944, 11.703], [1.376, 7.782, 11.848], [3.782, 4.217, 11.922], [3.429, 10.519, 12.119], [5.563, 6.89, 12.137], [4.168, 1.831, 12.968], [1.626, 5.17, 13.0], [1.124, 0.517, 13.061], [6.037, 4.432, 13.044], [3.606, 8.183, 13.07], [6.748, 8.877, 13.084], [7.397, 6.56, 13.832], [3.973, 5.739, 13.94], [4.789, 10.257, 14.033], [6.553, 1.979, 14.096], [2.038, 2.78, 14.151], [1.376, 9.103, 14.16], [7.656, 4.086, 14.987], [7.063, 10.486, 15.04], [4.413, 3.219, 15.072], [1.863, 6.794, 15.072], [5.112, 7.746, 15.082], [2.573, 0.45, 15.15], [5.596, 5.357, 15.93], [7.498, 8.08, 15.972], [3.067, 8.981, 15.995], [2.357, 4.467, 15.992], [0.469, 1.703, 15.998], [4.972, 0.869, 16.012], [6.111, 3.003, 16.917], [0.97, 10.217, 16.929], [3.533, 6.6, 16.909], [2.877, 2.107, 16.932], [5.455, 9.383, 16.938], [0.286, 5.719, 16.902], [3.947, 4.182, 18.006], [6.533, 0.546, 18.021], [1.366, 7.801, 18.009], [0.702, 3.292, 18.012], [3.295, 10.571, 18.023], [5.859, 6.932, 17.992], [4.459, 1.804, 18.934], [7.023, 9.074, 18.948], [1.871, 5.433, 18.929], [6.344, 4.561, 18.93], [1.216, 0.924, 18.941], [3.784, 8.201, 18.916], [2.371, 3.051, 19.846], [4.953, 10.332, 19.872], [7.51, 6.7, 19.852], [6.857, 2.178, 19.879], [1.724, 9.453, 19.871], [4.282, 5.838, 19.838], [0.2, 4.261, 20.935], [2.775, 0.621, 20.953], [5.354, 7.917, 20.948], [4.69, 3.394, 20.932], [7.269, 10.664, 20.995], [2.134, 7.05, 20.94]]}, "structure_relaxed_in_r2scan": {"lattice_angstrom": [[7.707, 0.0, 0.0], [0.0, 10.9, 0.0], [0.039, 1.327, 40.266]], "species": ["Ti", "Ti", "Ti", "Ti", "Ti", "Ti", "Si", "Si", "Si", "Si", "Si", "Si", "Si", "Si", "Si", "Si", "Si", "Si", "Ti", "Ti", "Ti", "Ti", "Ti", "Ti", "P", "P", "Ga", "Ga", "Ti", "Ga", "Ti", "P", "P", "Ga", "Ga", "P", "P", "P", "Ga", "Ga", "Ga", "P", "P", "P", "Ga", "Ga", "P", "Ga", "P", "Ga", "Ga", "Ga", "Ga", "Ga", "P", "P", "P", "P", "Ga", "P", "Ga", "P", "Ga", "P", "Ga", "P", "Ga", "P", "Ga", "P", "Ga", "P", "Ga", "P", "Ga", "P", "Ga", "P", "Ga", "P", "Ga", "P", "Ga", "P", "Ga", "P", "Ga", "P", "Ga", "P", "Ga", "P", "Ga", "P", "Ga", "P", "Ga", "P", "Ga", "P", "Ga", "P", "Ga", "P", "Ga", "P", "Ga", "P", "Ga", "P", "Ga", "P", "Ga", "P", "P", "P", "P", "Ga", "P", "Ga", "Ga", "Ga", "Ga", "Ga", "P", "P", "Ga", "Ga", "P", "P", "P", "P", "Ga", "Ga", "Si", "P", "P", "P", "Ti", "Ti", "Ti", "Ti", "Ti", "Ti", "Si", "Si", "Si", "Si", "Si", "Si", "Si", "Si", "Si", "Si", "Si", "Si", "Ti", "Ti", "Ti", "Ti", "Ti", "Ti", "Si", "Si", "Si", "Si", "Si", "Si", "Si", "Si", "Si", "Si", "Si", "Si", "Ti", "Ti", "Ti", "Ti", "Ti", "Ti", "Si", "Si", "Si", "Si", "Si", "Si", "Si", "Si", "Si", "Si", "Si", "Si"], "cartesian_positions_angstrom": [[2.49, 3.285, -18.411], [5.797, 4.192, -18.4], [7.683, 6.951, -18.417], [5.095, 10.548, -18.428], [3.214, 7.82, -18.382], [0.652, 0.56, -18.372], [3.027, 0.88, -17.494], [3.701, 5.418, -17.496], [0.466, 4.558, -17.444], [6.236, 1.731, -17.448], [1.173, 9.077, -17.469], [5.638, 8.208, -17.429], [4.098, 2.932, -16.572], [6.159, 5.866, -16.514], [1.512, 6.648, -16.429], [3.624, 9.378, -16.408], [6.725, 10.278, -16.477], [0.745, 2.133, -16.363], [6.335, 3.387, -15.549], [3.876, 6.918, -15.481], [2.162, 4.338, -15.507], [1.502, 10.64, -15.432], [4.506, 0.646, -15.381], [7.162, 7.976, -15.332], [2.575, 2.052, -14.853], [1.776, 8.195, -14.374], [7.215, 5.278, -14.055], [4.381, 4.87, -13.835], [3.91, 9.203, -13.872], [7.221, 10.674, -13.712], [0.479, 2.49, -13.684], [5.865, 1.716, -13.652], [5.543, 7.138, -13.554], [2.417, 0.501, -13.01], [1.794, 8.3, -11.766], [0.195, 4.01, -11.637], [3.983, 4.037, -11.609], [7.525, 9.597, -11.575], [5.89, 2.691, -11.496], [2.148, 2.544, -11.445], [5.66, 8.192, -11.442], [3.751, 9.643, -11.439], [1.935, 6.833, -9.825], [5.791, 6.736, -9.628], [3.847, 5.427, -9.714], [0.066, 5.418, -9.703], [5.808, 1.34, -9.587], [7.709, 10.876, -9.604], [1.924, 1.345, -9.474], [3.852, 10.94, -9.491], [1.937, 8.135, -7.791], [5.808, 8.124, -7.704], [5.778, 2.751, -7.704], [1.917, 2.75, -7.624], [3.838, 4.105, -7.731], [7.71, 4.109, -7.721], [0.016, 9.497, -7.704], [3.877, 9.48, -7.674], [0.002, -0.013, -5.786], [5.784, 6.799, -5.766], [0.007, 5.456, -5.78], [5.785, 1.364, -5.788], [3.862, -0.011, -5.774], [1.932, 6.814, -5.812], [3.852, 5.449, -5.788], [1.929, 1.347, -5.749], [1.927, 2.725, -3.854], [0.0, 9.538, -3.854], [1.927, 8.175, -3.854], [0.0, 4.088, -3.854], [5.781, 2.725, -3.854], [3.854, 9.538, -3.854], [5.781, 8.175, -3.854], [3.854, 4.088, -3.854], [3.854, 5.45, -1.927], [1.927, 1.362, -1.927], [3.854, 0.0, -1.927], [1.927, 6.812, -1.927], [0.0, 5.45, -1.927], [5.781, 1.362, -1.927], [0.0, 0.0, -1.927], [5.781, 6.812, -1.927], [5.781, 8.175, 0.0], [3.854, 4.088, 0.0], [5.781, 2.725, 0.0], [3.854, 9.538, 0.0], [1.927, 8.175, 0.0], [0.0, 4.088, 0.0], [1.927, 2.725, 0.0], [0.0, 9.538, 0.0], [0.0, 0.0, 1.927], [5.781, 6.812, 1.927], [0.0, 5.45, 1.927], [5.781, 1.362, 1.927], [3.854, 0.0, 1.927], [1.927, 6.812, 1.927], [3.854, 5.45, 1.927], [1.927, 1.362, 1.927], [1.927, 2.725, 3.854], [0.0, 9.538, 3.854], [1.927, 8.175, 3.854], [0.0, 4.088, 3.854], [5.781, 2.725, 3.854], [3.854, 9.538, 3.854], [5.781, 8.175, 3.854], [3.854, 4.088, 3.854], [3.879, 5.461, 5.791], [1.934, 1.337, 5.739], [3.856, -0.035, 5.826], [1.953, 6.816, 5.792], [-0.008, 5.497, 5.736], [5.757, 1.362, 5.807], [-0.02, 0.008, 5.745], [5.774, 6.849, 5.832], [0.007, 9.451, 7.582], [7.704, 4.07, 7.576], [3.868, 4.136, 7.754], [1.97, 2.79, 7.573], [3.849, 9.548, 7.835], [5.78, 2.744, 7.74], [1.948, 8.14, 7.762], [5.745, 8.169, 7.846], [0.122, 10.913, 9.337], [7.645, 5.426, 9.445], [2.012, 1.446, 9.434], [5.91, 1.344, 9.657], [3.912, 10.99, 9.75], [3.752, 5.411, 9.781], [1.802, 6.807, 9.722], [5.72, 6.727, 9.823], [0.389, 9.808, 11.331], [0.078, 4.147, 11.361], [1.877, 2.589, 11.508], [6.953, 1.892, 11.716], [1.368, 7.779, 11.902], [3.85, 4.176, 11.921], [3.487, 10.537, 12.116], [5.522, 6.937, 12.141], [4.152, 1.816, 13.053], [1.659, 5.178, 13.008], [1.192, 0.504, 13.108], [6.085, 4.471, 13.08], [3.581, 8.201, 13.119], [6.755, 8.944, 13.078], [7.419, 6.624, 13.765], [3.976, 5.751, 13.964], [4.772, 10.236, 14.086], [6.559, 2.022, 14.11], [2.002, 2.773, 14.189], [1.307, 9.038, 14.187], [7.686, 4.09, 14.969], [7.073, 10.515, 15.032], [4.426, 3.244, 15.106], [1.846, 6.8, 15.075], [5.118, 7.756, 15.074], [2.614, 0.505, 15.186], [5.603, 5.373, 15.928], [7.476, 8.072, 16.003], [3.053, 9.014, 15.967], [2.356, 4.482, 15.997], [0.46, 1.714, 16.026], [4.985, 0.894, 16.027], [6.092, 2.999, 16.971], [0.938, 10.204, 16.94], [3.518, 6.61, 16.9], [2.861, 2.12, 16.971], [5.422, 9.385, 16.942], [0.273, 5.714, 16.91], [3.941, 4.196, 18.012], [6.528, 0.556, 18.018], [1.365, 7.794, 18.011], [0.71, 3.313, 18.002], [3.285, 10.574, 18.011], [5.856, 6.937, 17.998], [4.434, 1.808, 18.945], [7.008, 9.072, 18.926], [1.853, 5.429, 18.928], [6.311, 4.549, 18.955], [1.191, 0.908, 18.928], [3.766, 8.182, 18.92], [2.333, 3.033, 19.86], [4.918, 10.304, 19.847], [7.476, 6.675, 19.858], [6.808, 2.156, 19.888], [1.682, 9.431, 19.861], [4.239, 5.824, 19.854], [0.192, 4.26, 20.915], [2.76, 0.608, 20.913], [5.345, 7.91, 20.921], [4.667, 3.392, 20.938], [7.241, 10.659, 20.949], [2.1, 7.025, 20.937]]}}], "notes_on_the_results": {"notes": ["the search could add or remove atoms at the chemical potentials given, as if from a reservoir, and the interface energy includes what that gained; had the two crystals been their only source, with pure elements left over, the same cells would give 1.99 J/m², or less if those elements reacted in turn"]}, "run_times": ["structure search with the learned potential PET-MAD, 2 runs (184 to 192 atoms): 703 to 802 s each on 16 vCPUs (AMD EPYC).", "r²SCAN relaxation in our DFT code, 2 runs (184 to 192 atoms): 179 to 272 s each on 16 vCPUs (AMD EPYC).", "r²SCAN single point in our DFT code (184 atoms): 1,561 s on 16 vCPUs (AMD EPYC).", "r²SCAN single point in our DFT code (192 atoms): 349 s on 60 vCPUs (Intel Xeon)."]}